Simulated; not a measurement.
{"formula": "CoAl", "space_group": "Pm-3m", "property": "dilute substitutional solute", "of": {"solute": "Si"}, "method": {"name": "r²SCAN supercell, relaxed in a fixed cell and corrected for its strain", "program": "dft", "known_error": "In pure non-magnetic metals, plain r²SCAN missed 22 measured heats of solution by 0.13 eV on average and up to 0.5, 32 changes of volume by 0.6 Å³ and up to 3.8, with transition metals' the worst, and 18 bindings with a vacancy by 0.07 eV and up to 0.2, and all three heats at saturation were 0.3 to 0.7 eV too high; no compound was checked; no magnet was checked in this functional."}, "notes": ["One atom of Si took the place of one of Al or Co in an antiferromagnetic supercell of 64 atoms that repeats every 9.8 Å, and the atoms were relaxed in the fixed cell. Each of two unlike sites was calculated.", "The remaining notes are on the crystal's structure and ground state.", "r²SCAN can give a metal moments that are too large, or that the real one lacks, and can choose the wrong order."], "caution": "The crystal's structure or ground state is in some doubt; see the notes after the results.", "structure": {"cell": {"a": 2.834}, "sites": [["Co", "1a", 0, 0, 0], ["Al", "1b", 0.5, 0.5, 0.5]], "relaxed_in": "r²SCAN", "starting_structure": "a calculated one from the Materials Project"}, "values": {"replaces": "Al", "heat_of_solution_from_its_element_eV": -1.01, "chemical_potential_of_the_replaced_atom_for_that_heat_from_its_element_eV": -1.07, "heat_of_solution_at_saturation_eV": 0.08, "change_of_volume_Å3_per_solute_atom": -2.5}, "ground_state": {"method": "r²SCAN", "program": "dft", "energy_above_hull_meV_per_atom": 0, "magnetic_order": "antiferromagnetic"}, "notes_on_the_results": {"notes": ["Its heat of solution on Al is −1.01 eV, counted from Si (space group Fd-3m), so dissolving it gives off heat. That is for the growth of the host that favours the solute most, with a chemical potential, counted from the element at 0 K, of −1.07 eV for Al, in equilibrium with elemental Co. The heat would be 1.44 eV on Co, in the growth that favours each. So those differences needn't be site preferences. The Si prefers the site of Al to that of Co by 3.29 eV where the host is grown poorest in Al, and the site of Al to that of Co by 1.61 eV where it is poorest in Co. At saturation the heat on Al is 0.08 eV, with chemical potentials, counted from the elements at 0 K, of −1.09 eV for Si and −1.07 eV for Al, in equilibrium with solid Co₆Al₅Si from Alexandria. That heat depends on how stable solid Co₆Al₅Si really is, for which only a predicted structure was used. The higher the heat at saturation, the less dissolves.", "With the Si on Al, relaxing moves the nearest atoms: 8 Co by 0.06 Å inwards; 6 Al by 0.02 Å outwards. The Si stays on the site, and as nearest neighbours has 8 Co at 2.40 Å and 6 Al at 2.83 to 2.90 Å. By the cell's stress and the host's bulk modulus, each atom of Si would shrink the crystal by 2.5 Å³, or 22% of a mean atom's volume. The Si has next to no moment.", "On Co the Si would change the volume by +5.5 Å³, and has 8 Al at 2.53 Å and 6 Co at 2.76 to 2.86 Å.", "No site between the atoms was calculated. Each cell was relaxed again after the Si had been pushed 0.3 Å off its place, so that no symmetry could hold it. That gained no more than 0.02 eV. A lower form may still have been missed. Zero-point motion and the entropy of vibrations are left out.", "The remaining notes are on the crystal's structure and ground state.", "In its magnetic order, a distortion strains the crystal by up to 1.7%, which is averaged out in the structure that is given."]}, "run_times": {"this_property": ["Choice of a supercell: 4 s on 16 vCPUs (AMD EPYC).", "r²SCAN single point, 3 runs (4 atoms, 3,072 k-points, spin-polarised): 14 to 16 s each on 4 vCPUs (AMD EPYC), summing to 46 s.", "r²SCAN single point, 2 runs (64 atoms, 192 k-points, spin-polarised): 1.8 to 3.0 min each on 16 vCPUs (AMD EPYC).", "r²SCAN relaxation in a fixed cell, 6 runs (64 atoms, 3×3×3 k-mesh, spin-polarised): from 37 s (4 steps) to 2.9 min (5 steps) on 16 vCPUs (AMD EPYC), summing to 8.3 min.", "Together these used 3.5 vCPU-hours.", "Its runs, timed or not, include those on the perfect crystal, but not any shared ones behind its elements' energies and its competing phases."]}}